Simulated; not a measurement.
{"formula": "Co2VSe4", "space_group": "C2/m", "property": "magnetic moments under pressure", "method": {"name": "r²SCAN, from cells of slightly less and more volume with the shape and atoms relaxed, at 0 K", "program": "dft", "known_error": "In our tests of r²SCAN on three strongly magnetic metals, the net moment's fall with pressure was within 12% of the measured one in two of them, but three times too small in YFe₂, and in 29 crystals whose d ln m/d ln V was 1 or more, another meta-GGA found no magnetic order in half, and typically differed by a factor of two in the rest."}, "notes": ["The remaining notes are on the crystal's structure and ground state.", "Without a U, r²SCAN can turn an insulating sulfide or selenide with moments into a metal, as r²SCAN did GaV₄S₈ in our tests, though most such metals had no gap in HSE06 either.", "r²SCAN can give a metal moments that are too large, or that the real one lacks, and can choose the wrong order."], "structure": {"cell": {"a": 12.568, "b": 3.609, "c": 6.251, "beta": 119.83}, "sites": [["Co", "4i", 0.2537, 0, 0.2667], ["V", "2a", 0, 0, 0], ["Se", "4i", 0.1344, 0, 0.4656], ["Se", "4i", 0.3661, 0, 0.0366]], "relaxed_in": "r²SCAN", "starting_structure": "a calculated one from the Materials Project"}, "values": {"log_moment_slope_with_log_volume": 0.99, "hydrostatic_bulk_modulus_GPa": 88.0}, "ground_state": {"method": "r²SCAN", "program": "dft", "energy_above_hull_meV_per_atom": 40, "magnetic_order": "ferromagnetic"}, "notes_on_the_results": {"notes": ["With 2% less and more volume (steps of 0.02 in ln V), and the shape and atoms relaxed, in the same magnetic order, the pressure changes by +1.85 and −1.67 GPa, which is a bulk modulus of 88.0 GPa. Each 1% of volume changes a by 0.47%, b by 0.24% and c by 0.31%, and the angles too.", "The integral of the spin density's size, which is 0.64 μB per atom, changes by −1.97% when squeezed and by +1.99% when stretched, so d ln m/d ln V is 0.99. The net moment changes by 0.000 and −0.001 μB per formula unit."]}, "run_times": {"this_property": ["r²SCAN relaxation in a fixed cell, 7 runs (7 atoms, 768 k-points, spin-polarised): from 20 s (2 steps) to 61 s (4 steps) on 16 vCPUs, summing to 4.5 min."]}}